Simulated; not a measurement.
{"formula": "SrFeCoP2", "space_group": "I-4m2", "property": "plasma frequency and Fermi velocity", "method": {"name": "r²SCAN", "program": "The DFT code and BoltzTraP2 26.3.1", "known_error": "In our tests on 28 metals, its plasma frequencies missed the measured ones by 13% in the median and were mostly too high, most of all in the magnets Fe and FeSn, at 1.7 and 2.6 times the measured."}, "notes": ["BoltzTraP2 interpolated the bands from 1470 irreducible k-points. The sums over the Fermi surface are at 300 K, without spin–orbit coupling. The plasma frequency is Drude's, unscreened. All electrons are taken to have one mean free path λ, which isn't calculated. Correlations that make electrons heavier are left out.", "The remaining notes are on the crystal's structure and ground state.", "r²SCAN puts the magnetic metals Cr, Fe and Co too low in energy beside many of their compounds, so one that has been made can seem unstable, most of all where that element is among its competing phases."], "structure": {"cell": {"a": 3.724, "c": 11.764}, "sites": [["Sr", "2a", 0, 0, 0], ["Fe", "2c", 0, 0.5, 0.25], ["Co", "2d", 0, 0.5, 0.75], ["P", "4e", 0, 0, 0.3469]], "relaxed_in": "r²SCAN", "starting_structure": "a calculated one from the Open Quantum Materials Database"}, "values": {"plasma_frequency_eV": 3.41, "rms_fermi_velocity_1e5_m_per_s": 4.5, "resistivity_times_mean_free_path_1e-16_ohm_m2": 20.6, "lowest_plasma_frequency_eV": 2.17, "highest_plasma_frequency_eV": 3.88, "resistivity_times_mean_free_path_along_best_axis_1e-16_ohm_m2": 16.1, "resistivity_times_mean_free_path_along_worst_axis_1e-16_ohm_m2": 46.4}, "ground_state": {"method": "r²SCAN", "program": "dft", "energy_above_hull_meV_per_atom": 15, "magnetic_order": "none"}, "notes_on_the_results": {"notes": ["The plasma frequency is 3.88 eV in the ab plane and 2.17 along c, with a root mean square of 3.41. On their own k-mesh, these sums have 0.36 states per eV and atom at the Fermi level.", "The resistivity times λ is 16.1 × 10⁻¹⁶ Ω m² in the ab plane and 46.4 along c, with a harmonic mean of 20.6."]}, "run_times": {"this_property": ["r²SCAN single point with band energies, 5 runs (5 atoms, 576 k-points): from 18 s (bands at 100 k-points) to 39 s (bands at 320 k-points) on 4 vCPUs (AMD EPYC), summing to 2.0 min.", "r²SCAN single point with band energies, 2 runs (5 atoms, 576 k-points): 8 s (bands at 625 k-points) and 14 s (bands at 1,470 k-points) on 16 vCPUs (AMD EPYC).", "BoltzTraP2, band interpolation and Boltzmann transport, 4 runs (5 atoms): from 3 s (4 bands, 100 irreducible k-points) to 16 s (4 bands, 1,470 irreducible k-points) on 4 vCPUs (AMD EPYC), summing to 28 s.", "Together these used 16 vCPU-minutes."]}}